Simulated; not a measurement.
{"formula": "TbHoNCl3", "space_group": "C2/m", "property": "relaxed structure and formation energy", "method": {"name": "r²SCAN+rVV10", "program": "our DFT code"}, "notes": ["A learned potential took the relaxation's first steps, and DFT finished it. No distortion of lower symmetry was looked for, except any that an order of spins or orbitals brings, so the crystal may be unstable against one.", "The hull is built from a list of measured and predicted phases of these elements, in the same method. Most of those were relaxed by a learned potential and then loosely by DFT, which in a few left the potential's cell as it was.", "A label such as Cl1 counts that element's sites, in the structure's order.", "Our list of phases has no other structure of this formula, so none was compared.", "Tb and Ho are calculated as trivalent, with their 4f electrons held in the core, so those moments and levels are left out. Their PAW files are pslibrary's, regenerated with an added f projector that was set by agreement with VASP.", "Holding 4f in the core leaves false steps in formation energy from one lanthanide to the next. The energy above the hull mostly cancels these steps. A frozen 4f shell overstates the lanthanides' contraction. In our r²SCAN tests against measured cells, insulators' volumes were typically 2% too large with Pr or Nd and 1 to 2% too small with Dy to Tm, against 0.5% too large with Y, La or Lu.", "The gap in r²SCAN+rVV10 is usually too narrow, but the 4f levels that are left out, above all Pr's and Tb's, can really lie inside a wide gap, and make the real one narrower still."], "values": {"formation_energy_eV_per_atom": -2.548, "energy_above_hull_meV_per_atom": 4, "band_gap_eV": 2.29, "gap_is_direct": false, "least_direct_gap_eV": 3.01, "density_g_per_cm3": 5.58, "volume_Å3_per_atom": 22.02, "magnetic_order_without_4f_moments": "none", "dimensions_of_bonding": 3, "is_polar": false, "nearest_neighbours_Å": {"Ho–N": 2.21, "Tb–N": 2.29, "Ho–Cl": 2.72, "Tb–Cl": 2.76}, "neighbours": {"Tb": "2 N at 2.29 Å (113° apart) and 5 Cl at 2.76 to 2.87 Å", "Ho": "2 N at 2.21 and 2.22 Å (82° apart) and 5 Cl (2 at 2.72, 2 at 2.74 and 1 at 3.20 Å)", "N": "2 Ho at 2.21 and 2.22 Å and 2 Tb at 2.29 Å", "Cl1": "2 Ho at 2.72 Å and 1 Tb at 2.76 Å", "Cl2": "3 Ho (2 at 2.74 and 1 at 3.20 Å) and 1 Tb at 2.82 Å", "Cl3": "3 Tb (1 at 2.77 and 2 at 2.87 Å)"}, "shortest_distances_of_other_pairs_Å": {"Ho–Ho": 3.33, "Tb–Ho": 3.68, "Tb–Tb": 3.81}, "lowest_mixture_of_other_formulas": [{"formula": "Ho2NCl3", "space_group": "Pbcn", "share_of_atoms": 0.5, "formation_energy_eV_per_atom": -2.553, "structure_is_by_analogy": true}, {"formula": "Tb2NCl3", "space_group": "Pbcn", "share_of_atoms": 0.5, "formation_energy_eV_per_atom": -2.55, "structure_is_by_analogy": true}], "energy_above_that_mixture_meV_per_atom": 4}, "structure": {"cell": {"a": 15.348, "b": 3.811, "c": 10.32, "beta": 118.89}, "sites": [["Tb", "4i", 0.1367, 0, 0.294], ["Ho", "4i", 0.411, 0, 0.0485], ["N", "4i", 0.4247, 0, 0.844], ["Cl", "4i", 0.0545, 0, 0.7443], ["Cl", "4i", 0.2272, 0, 0.113], ["Cl", "4i", 0.3397, 0, 0.4836]], "relaxed_in": "r²SCAN+rVV10", "before_relaxation": {"source": "a calculated one from the Open Quantum Materials Database", "space_group": "C2/m", "cell": {"a": 16.475, "b": 3.836, "c": 10.794, "beta": 121.99}, "sites": [["Tb", "4i", 0.1379, 0, 0.2922], ["Ho", "4i", 0.4171, 0, 0.0439], ["N", "4i", 0.4242, 0, 0.8442], ["Cl", "4i", 0.0459, 0, 0.7522], ["Cl", "4i", 0.2184, 0, 0.1128], ["Cl", "4i", 0.3342, 0, 0.4876]]}}, "notes_on_the_results": {"notes": ["Through its 2 N and 5 Cl, Tb shares edges with 4 Tb and 4 Ho, and a corner with 1 Ho. Through its 2 N and 5 Cl, Ho shares edges with 4 Tb and 5 Ho, and a corner with 1 Tb.", "The crystal's strongest bonds, judged by their lengths, formed layers before its relaxation, and now form a three-dimensional network. A bond that joins them, Ho–Cl, has shortened from 3.72 to 3.20 Å.", "The formation energy is relative to hcp Tb (taken without spin, though weak 5d moments would lower that metal by about 20 meV per atom in r²SCAN with 4f frozen), hcp Ho (taken without spin, though weak 5d moments would lower that metal by about 20 meV per atom in r²SCAN with 4f frozen), N₂ molecules and Cl₂ molecules.", "No moments survive from a start with parallel spins.", "The band gap is indirect, from the zone-boundary point k = (0.5, 0.5, 0) to the zone-boundary point k = (1, 0, 0). The least direct gap lies at the zone-boundary point k = (1, 0, 0). Here k is in the reciprocal axes of the conventional cell."], "on_the_method": {"known_error": "On compounds with a large volume per atom in our tests, it missed measured formation enthalpies by 0.06 eV per atom and volumes by 1.7% on average. Its competing phases and elements may have used any of our builds. Put on one zero, their energies agreed within 0.13 meV per atom in nine of ten, but about one magnetic run in fifty ended in another state."}}, "run_times": {"relaxation_and_ground_state": ["The learned potential PET-OMat, first guess at the structure, which DFT may not use (12 atoms): 7 s on 4 vCPUs (Intel Xeon).", "Our DFT code, r²SCAN+rVV10 single point (12 atoms, 36 k-points, spin-polarised): 13 s on 4 vCPUs (Intel Xeon).", "Our DFT code, r²SCAN+rVV10 single point (12 atoms, 160 k-points): 9 s on 16 vCPUs (Intel Xeon).", "Our DFT code, r²SCAN+rVV10 relaxation, 2 runs (12 atoms, 36 k-points): 9 s (8 steps) and 9 s (2 steps) on 16 vCPUs (Intel Xeon).", "Our DFT code, r²SCAN+rVV10 single point with band energies, 2 runs (12 atoms, 36 k-points): 8 s (bands at 53 k-points) and 11 s (bands at 99 k-points) on 16 vCPUs (Intel Xeon).", "Our DFT code, r²SCAN+rVV10 single point with band energies (12 atoms, 36 k-points, bands at 25 k-points): 16 s on 4 vCPUs (Intel Xeon).", "Together these used 15 vCPU-minutes."]}}